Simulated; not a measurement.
{"formula": "Ta6NbW5", "space_group": "Immm", "property": "relaxed structure and formation energy", "method": {"name": "r²SCAN", "program": "dft", "known_error": "On alloys and other crystals with few anions or none in our tests, it missed measured formation enthalpies by 0.05 eV per atom and volumes by 1.5% on average. Its competing phases and elements may have used any of our builds. Put on one zero, their energies agreed within 0.13 meV per atom in nine of ten, but about one magnetic run in fifty ended in another state."}, "notes": ["A learned potential took the relaxation's first steps, and DFT finished it. No distortion of lower symmetry was looked for, except any that an order of spins or orbitals brings, so the crystal may be unstable against one.", "The values with spin–orbit coupling rest on a further run, with no atom moved. All the others leave it out.", "The hull is built from a list of measured and predicted phases of these elements, in the same method. Most of those were relaxed by a learned potential and then loosely by DFT, which in a few left the potential's cell as it was.", "In our tests the cohesive energies of 22 transition metals missed by 0.4 eV per atom on average, and a compound carries its elements' errors in proportion.", "The states at the Fermi level are averaged over about 0.1 eV.", "A label such as Ta1 counts that element's sites, in the structure's order.", "The formation energy is relative to bcc Ta, bcc Nb and bcc W.", "Our list of phases has no other structure of this formula, so none was compared."], "structure": {"cell": {"a": 4.573, "b": 6.481, "c": 13.745}, "sites": [["Ta", "4g", 0, 0.2535, 0], ["Ta", "8l", 0, 0.2483, 0.3319], ["Nb", "2b", 0, 0.5, 0.5], ["W", "2c", 0.5, 0.5, 0], ["W", "4i", 0, 0, 0.1663], ["W", "4j", 0.5, 0, 0.3329]], "relaxed_in": "r²SCAN", "before_relaxation": {"source": "a calculated one from the Alexandria database", "space_group": "Immm", "cell": {"a": 4.603, "b": 6.517, "c": 13.791}, "sites": [["Ta", "4g", 0, 0.2534, 0], ["Ta", "8l", 0, 0.2483, 0.3319], ["Nb", "2b", 0, 0.5, 0.5], ["W", "2c", 0.5, 0.5, 0], ["W", "4i", 0, 0, 0.1661], ["W", "4j", 0.5, 0, 0.3331]]}}, "values": {"formation_energy_eV_per_atom": -0.079, "energy_above_hull_meV_per_atom": 13, "cohesive_energy_eV_per_atom": 7.91, "band_gap_eV": 0.0, "states_at_fermi_level_per_eV_per_atom": 0.85, "unenhanced_sommerfeld_coefficient_mJ_per_K2_per_mol_of_atoms": 1.99, "density_g_per_cm3": 17.1, "volume_Å3_per_atom": 16.97, "magnetic_order": "none", "formation_energy_with_spin_orbit_eV_per_atom": -0.074, "band_gap_with_spin_orbit_eV": 0.0, "states_at_fermi_level_with_spin_orbit_per_eV_per_atom": 0.86, "dimensions_of_bonding": 3, "is_polar": false, "nearest_neighbours_Å": {"Ta–W": 2.79, "Ta–Nb": 2.82}, "neighbours": {"Ta1": "6 W (2 at 2.79, 2 at 2.80 and 2 at 2.81 Å), 2 Nb at 2.82 Å and 6 Ta (1 at 3.19, 4 at 3.25 and 1 at 3.29 Å)", "Ta2": "7 W at 2.79 to 2.82 Å, 1 Nb at 2.83 Å and 6 Ta at 3.21 to 3.26 Å", "Nb": "8 Ta (4 at 2.82 and 4 at 2.83 Å) and 6 W (4 at 3.23 and 2 at 3.24 Å)", "W1": "8 Ta (4 at 2.79 and 4 at 2.82 Å), 4 W at 3.24 Å and 2 Nb at 3.24 Å", "W2": "8 Ta (2 at 2.79 and 6 at 2.81 Å), 2 Nb at 3.23 Å and 4 W at 3.24 Å", "W3": "8 Ta (2 at 2.79 and 6 at 2.80 Å) and 6 W at 3.24 Å"}, "lowest_mixture_of_other_formulas": [{"formula": "TaW", "space_group": "Imma", "share_of_atoms": 0.667, "formation_energy_eV_per_atom": -0.107, "structure_is_from": "OQMD"}, {"formula": "Ta2W", "space_group": "I4/mmm", "share_of_atoms": 0.25, "formation_energy_eV_per_atom": -0.079, "structure_is_from": "Alexandria"}, {"formula": "Nb", "share_of_atoms": 0.083}], "energy_above_that_mixture_meV_per_atom": 13}, "notes_on_the_results": {"notes": ["The relaxed crystal is itself among the listed phases, one from Alexandria.", "No lower state came from starting with parallel or opposed spins."]}, "run_times": {"relaxation_and_ground_state": ["The learned potential PET-MAD, first guess at the structure, which DFT may not use (12 atoms): 15 s on 4 vCPUs (AMD EPYC).", "r²SCAN single point, 12 runs (12 atoms): from 14 s (160 k-points, light settings) to 26 s (160 k-points, spin-polarised, light settings) on 4 vCPUs (AMD EPYC), summing to 4.5 min.", "r²SCAN single point, 2 runs (12 atoms): 12 s (480 k-points) and 16 s (160 k-points, spin-polarised, light settings) on 16 vCPUs (AMD EPYC).", "r²SCAN relaxation (12 atoms, 192 k-points, 6 steps): 13 s on 16 vCPUs (AMD EPYC).", "r²SCAN single point with band energies (12 atoms, 240 k-points, bands at 193 k-points): 22 s on 16 vCPUs (AMD EPYC).", "r²SCAN single point with density of states (12 atoms, 135 k-points, 1,080-point k-mesh for the density of states): 10 s on 16 vCPUs (AMD EPYC).", "r²SCAN+SOC single point with density of states (12 atoms, 135 k-points, 1,080-point k-mesh for the density of states): 37 s on 16 vCPUs (AMD EPYC).", "Together these used 48 vCPU-minutes."]}}